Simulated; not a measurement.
{"formula": "CeNiZn2", "space_group": "Cmcm", "property": "electric field gradients and quadrupole couplings", "method": {"name": "r²SCAN", "program": "our DFT code", "known_error": "In our tests on 74 crystals, none a known magnet or with a U, 83 quadrupole couplings lay typically 10% from the measured ones, but small ones can be far off, and in four salts with nearly degenerate d orbitals Fe's Mössbauer splittings were mostly 1.6 to 3 times too large."}, "notes": ["The gradients are for atoms at rest. Vzz is the tensor's principal value of largest size. A coupling is the size of eQVzz/h, for the isotope's tabulated quadrupole moment Q (Stone, IAEA, INDC(NDS)-0833, 2021).", "Spin–orbit coupling is left out, which can move the gradients at and beside Ce. In our tests it moved some heavy elements' by next to nothing, and Bi's in Bi₂Se₃ by over half.", "The gradient at Ni is less sure than the known error says. In our repeats of gradients over 0.3 × 10²¹ V/m² that passed our other checks, our DFT code's and VASP's sizes differed by over a quarter at 17 of 48 sites of Ni and 12 of 44 of Ir, against 4% of all others.", "The gradients are those of the magnetic state, whose order, uneven filling of the orbitals or slight distortion can give a site a gradient or an asymmetry that the structure's symmetry forbids. Where it makes a site's atoms differ, the largest is given. An NQR line leaves out the hyperfine field of that order, which would split it.", "The remaining notes are on the crystal's structure and ground state.", "r²SCAN leaves the 4f electron of trivalent Ce at the Fermi level, which can make an insulator a metal. A partly filled 4f shell has several states in r²SCAN, and a calculation can end in one that is up to 0.1 eV per atom above the lowest.", "r²SCAN can give a metal moments that are too large, or that the real one lacks, and can choose the wrong order."], "caution": "Some of these results are doubtful; see the notes after them.", "values": {"sites": {"Ce": {"Vzz_1e21_V_per_m2": null}, "Ni": {"Vzz_1e21_V_per_m2": 12.9, "asymmetry": 0.1, "isotope": "61Ni", "quadrupole_coupling_size_MHz": 50.6, "highest_NQR_line_MHz": 25.3}, "Zn": {"Vzz_1e21_V_per_m2": 1.89, "asymmetry": 0.56, "isotope": "67Zn", "quadrupole_coupling_size_MHz": 5.56, "highest_NQR_line_MHz": 1.58}}}, "structure": {"cell": {"a": 4.122, "b": 9.196, "c": 7.324}, "sites": [["Ce", "4c", 0, 0.0591, 0.25], ["Ni", "4c", 0, 0.7928, 0.25], ["Zn", "8f", 0, 0.3466, 0.0516]], "relaxed_in": "r²SCAN", "starting_structure": "a calculated one from the Alexandria database"}, "ground_state": {"method": "r²SCAN", "program": "our DFT code", "energy_above_hull_meV_per_atom": 0, "magnetic_order": "antiferromagnetic"}, "notes_on_the_results": {"notes": ["In 10²¹ V/m², Vzz comes out as −10.2 (asymmetry 0.89) at Ce. That isn't given as a value, since the f shell may be partly filled, and this calculation can't be relied on for which of its orbitals are filled.", "At Ni, a coarser mesh of k-points may change the gradient by up to a quarter, or by 0.04 × 10²¹ V/m² where it is small.", "Where the asymmetry is near 1, Vzz's sign and axis say little.", "The remaining notes are on the crystal's structure and ground state.", "In its magnetic order, a distortion strains the crystal by up to 0.5% and shifts atoms by up to 0.02 Å, which is averaged out in the structure that is given."]}, "run_times": {"this_property": ["Our DFT code, r²SCAN single point with electric field gradients (16 atoms, 728 k-points, spin-polarised): 16 min on 32 vCPUs (Intel Xeon).", "Our DFT code, r²SCAN single point with electric field gradients (16 atoms, 360 k-points, spin-polarised): 2.7 min on 16 vCPUs (AMD EPYC).", "Together these used 9.2 vCPU-hours."]}}